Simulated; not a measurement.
{"formula": "BiInTeS2", "space_group": "P2_1/m", "property": "point defect", "of": {"defect": "N on Te's site"}, "method": {"name": "HSE06 supercell at one k-point, with the atoms held where r²SCAN+rVV10 left them after a search in PBEsol, and corrected for its size", "program": "VASP 6.6.1, with our DFT code for the band gap and the permittivities, and pydefect 0.10.1 for the correction"}, "notes": ["Charges from +1 to −1 were calculated, in a supercell of 50 atoms whose images lie 11.0 Å apart. There, at one mean-value k-point, away from Γ, VASP relaxed nine defect structures with PBEsol, and then, with r²SCAN+rVV10, the best at each charge that the defect held. A relaxation stops, often at its first step in the second functional, once it is predicted to gain under 4 meV more in the first or 8 meV in the second, and that gain is counted. One that runs out of steps may have up to 50 meV left. The size correction (after Kumagai and Oba) uses a static permittivity of 20 to 109 by axis.", "Only the nearest neighbours are listed, so longer bonds may be left out.", "The remaining notes are on the crystal's structure and ground state.", "With spin–orbit coupling a gap in r²SCAN+rVV10 is usually too narrow, so it needn't be nearer the real one than the gap without."], "caution": "Some of these results are doubtful; see the notes after them.", "values": {"host_band_gap_eV": 1.61, "stable_charges": [1, -1], "transition_levels": [{"charges": "+1/-1", "above_valence_band_eV": 0.52, "below_conduction_band_eV": 1.09}]}, "structure": {"cell": {"a": 6.748, "b": 5.321, "c": 7.947, "beta": 96.66}, "sites": [["Bi", "2e", 0.2416, 0.25, 0.4084], ["In", "2e", 0.1172, 0.25, 0.8619], ["Te", "2e", 0.4946, 0.25, 0.7628], ["S", "2e", 0.9015, 0.25, 0.5711], ["S", "2e", 0.9453, 0.25, 0.1215]], "relaxed_in": "r²SCAN+rVV10", "starting_structure": "a calculated one from the Alexandria database"}, "ground_state": {"method": "r²SCAN+rVV10", "program": "our DFT code", "energy_above_hull_meV_per_atom": 110, "magnetic_order": "none"}, "notes_on_the_results": {"notes": ["VASP then ran HSE06 on three of the defect's structures and on the perfect cell, with the atoms held. Those are the states that were stable in r²SCAN or might become so, and the hybrid hasn't tested any other charge. The valence-band top is the perfect cell's highest level, moved by r²SCAN's step from its k-point to the true top, and the gap of 1.6 eV is HSE06's by our DFT code. These values leave out spin–orbit coupling, which narrows the ground state's gap by 0.12 eV.", "As the Fermi level rises through the gap, the defect's charge goes from +1 to −1. (+1/−1) lies 0.52 eV above the valence-band top and 1.09 eV below the conduction-band bottom. It takes more than one electron at once (negative U), and there the charge 0 lies 0.39 eV higher.", "Counting from the valence-band top, the study from r²SCAN+rVV10's energies, in the same gap, has (+1/−1) at 0.44 eV.", "At a charge of −1, it has 1 In at 2.12 Å, 2 Bi at 2.19 to 2.24 Å and 1 S at 3.45 Å, where Te had 1 In at 2.75 Å, 1 Bi at 3.12 Å and 1 S at 3.29 Å, and lies 1.0 Å off the site, and one Bi atom has moved 1.4 Å towards the defect's site. At a charge of +1, it has 1 In at 2.12 Å and 2 Bi at 2.19 to 2.26 Å, where Te had 1 In at 2.75 Å, 1 Bi at 3.12 Å and 1 S at 3.29 Å (of which 1 S is now 3.52 Å away), and lies 0.9 Å off the site, and one Bi atom has moved 1.3 Å towards the defect's site, and two S have formed a bond of 2.08 Å.", "At a charge of +1 at least one starting structure didn't settle, or rearranged the whole cell, and is left out.", "The remaining notes are on the crystal's structure and ground state.", "Spin–orbit coupling narrows the gap in r²SCAN+rVV10 little, if at all. In our tests on such compounds of Pb, Bi or Po, that gap was typically 20 to 30% narrower than HSE06's, which may itself be too wide."], "on_the_method": {"known_error": "Only two deep acceptors' levels were checked, which were 0.06 and 0.13 eV deeper than measured."}}, "run_times": {"this_property": ["Our DFT code, r²SCAN single point, 2 runs (10 atoms): 6 s (36 k-points) and 17 s (150 k-points) on 4 vCPUs (AMD EPYC).", "Our DFT code, r²SCAN single point with band energies (10 atoms, 36 k-points, bands at 97 k-points): 9 s on 16 vCPUs (AMD EPYC).", "Our DFT code, r²SCAN single point with band energies, 4 runs (10 atoms): from 9 s (36 k-points, bands at 10 k-points) to 22 s (36 k-points, bands at 67 k-points) on 4 vCPUs, summing to 55 s.", "Our DFT code, HSE06 single point with band energies (10 atoms, 75 k-points, bands at 9 k-points): 6.4 min on 16 vCPUs (AMD EPYC).", "Our DFT code, r²SCAN DFPT Γ-point phonons, permittivity and Born charges with their ground state (10 atoms, 60 k-points, 280-point k-mesh for the density and further k-points of its own for the field's response): 98 s on 16 vCPUs (AMD EPYC).", "Our DFT code, r²SCAN DFPT Γ-point phonons with their ground state (10 atoms, 210 k-points): 56 s on 16 vCPUs (AMD EPYC).", "pydefect, finite-size charge corrections, 13 runs: 2 to 5 s each on 4 vCPUs (AMD EPYC), summing to 38 s.", "Its runs, timed or not, include those on the perfect crystal, and the semilocal search for the defect's structures."]}}